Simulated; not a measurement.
{"formula": "Mo2SeS3", "space_group": "P3m1", "property": "point defect", "of": {"defect": "F on Se's site"}, "method": {"name": "DD-RSH-CAM supercell at one k-point, with the atoms held where r²SCAN+rVV10 left them after a search in PBEsol, and corrected for its size", "program": "VASP 6.6.1, with our DFT code for the band gap and the permittivities, and pydefect 0.10.1 for the correction", "known_error": "Seventeen donors' levels were 0.19 eV from measured ones on average, but the six deeper than 0.1 eV were 0.4 off and the worst 1.7."}, "notes": ["Charges from +1 to −1 were calculated, in a supercell of 54 atoms whose images lie 9.6 Å apart. There, at one mean-value k-point, away from Γ, VASP relaxed nine defect structures with PBEsol, and then, with r²SCAN+rVV10, the best at each charge that the defect held. A relaxation stops, often at its first step in the second functional, once it is predicted to gain under 4 meV more in the first or 8 meV in the second, and that gain is counted. One that runs out of steps may have up to 50 meV left. The size correction (after Kumagai and Oba) uses a static permittivity of 6.1 to 15.4 by axis.", "VASP then ran DD-RSH-CAM on four of the defect's structures and on the perfect cell, with the atoms held. Those are the states that were stable in r²SCAN or might become so, and the hybrid hasn't tested any other charge. The valence-band top is the perfect cell's highest level, moved by r²SCAN's step from its k-point to the true top, and the gap of 1.2 eV is DD-RSH-CAM's by our DFT code. DD-RSH-CAM's share of exact exchange falls from 100% at short range to 8% at long range, which is the inverse of the crystal's electronic permittivity, and is half way between at 0.3 Å. Where a band edge is made of d levels whose shell isn't full, DD-RSH-CAM's gap can be far too wide: by 1 to 3 eV in the monoxides from MnO to NiO (Liu et al., 2020, J. Phys.: Condens. Matter 32, 015502). In our tests it is 0.7 eV too wide in TiO₂, whose shell is empty, and in LiCoO₂, whose cobalt has no moment, it is 6.5 eV where HSE06 gives 4.2.", "Only the nearest neighbours are listed, so longer bonds may be left out."], "caution": "The crystal's structure or ground state is in some doubt; see the notes after the results.", "structure": {"cell": {"a": 3.205, "c": 12.595}, "sites": [["Mo", "1a", 0, 0, 0], ["Mo", "1b", "1/3", "2/3", 0.4899], ["Se", "1a", 0, 0, 0.6252], ["S", "1a", 0, 0, 0.3682], ["S", "1b", "1/3", "2/3", 0.1228], ["S", "1b", "1/3", "2/3", 0.8773]], "relaxed_in": "r²SCAN+rVV10", "starting_structure": "a calculated one from the Materials Project"}, "values": {"host_band_gap_eV": 1.2, "stable_charges": [1, 0], "further_charges_may_be_stable": true, "transition_levels": [{"charges": "+1/0", "above_valence_band_eV": 0.55, "below_conduction_band_eV": 0.65}]}, "ground_state": {"method": "r²SCAN+rVV10", "program": "our DFT code", "energy_above_hull_meV_per_atom": 7, "magnetic_order": "none"}, "notes_on_the_results": {"notes": ["As the Fermi level rises through the gap, the defect's charge goes from +1 to 0. (+1/0) lies 0.55 eV above the valence-band top and 0.65 eV below the conduction-band bottom. No negative state was found to be stable in the gap (but no starting structure put a second electron into the first one's distortion).", "Counting from the valence-band top, the study from r²SCAN+rVV10's energies, in HSE06's gap of 1.2 eV, has (+1/0) at 0.63 eV. That puts (+1/0) 0.54 eV below HSE06's conduction-band bottom. That study's energy at a charge of 0 isn't plain r²SCAN's, whose self-interaction tends to spread a carrier. The trapped electron's energy is taken from its orbital, as calculated in the same structure without that carrier. Not all of that study's levels are settled.", "At a charge of +1, it has 3 Mo at 2.20 Å, where Se had 3 Mo at 2.52 Å, and lies 0.5 Å off the site. At a charge of 0, with one unpaired electron and 73% of the atoms' spin on one Mo, it has 3 Mo at 2.15 to 2.62 Å, where Se had 3 Mo at 2.52 Å, and lies 0.4 Å off the site.", "With self-interaction taken out, the study in r²SCAN traps an electron 0.54 eV from the conduction-band bottom, at a charge of 0. Methods can differ by half an eV or more on such a carrier, even on one structure.", "The remaining notes are on the crystal's structure and ground state.", "An estimate puts this formula's other structure higher. It rests on a stored DFT result in our DFT code's r²SCAN, shifted by a fit to the scale of our DFT code's r²SCAN+rVV10. Only the shift depends on a structure that a learned potential relaxed.", "At its size, the gap in r²SCAN+rVV10 is typically 20 to 40% too narrow, by our tests, and can be under half the real one."]}, "run_times": {"this_property": ["Our DFT code, r²SCAN DFPT permittivity and Born charges with their ground state (6 atoms, 225 k-points, 225-point k-mesh for the density and further k-points of its own for the field's response): 22 s on 4 vCPUs (AMD EPYC 9R45).", "Our DFT code, RPA@r²SCAN dielectric matrix at one q-point with its ground state (6 atoms, 9 k-points, 1,006 empty bands, 150 eV screening cutoff): 18 s on 16 vCPUs (AMD EPYC).", "Our DFT code, DD-RSH-CAM single point, 2 runs (6 atoms, 225 k-points): 43 to 56 s each on 16 vCPUs (AMD EPYC).", "Our DFT code, DD-RSH-CAM's screened stand-in single point with band energies (6 atoms, 225 k-points, bands at 1 k-point): 61 s on 16 vCPUs (AMD EPYC).", "Our DFT code, r²SCAN single point, 2 runs (6 atoms): 5 s (98 k-points) and 9 s (432 k-points) on 4 vCPUs (Intel Xeon).", "Our DFT code, r²SCAN single point with band energies, 3 runs (6 atoms, 225 k-points): from 6 s (bands at 4 k-points) to 17 s (bands at 179 k-points) on 4 vCPUs, summing to 31 s.", "Our DFT code, HSE06 single point with band energies (6 atoms, 225 k-points, bands at 2 k-points): 55 s on 16 vCPUs (AMD EPYC).", "Our DFT code, HSE06 single point (6 atoms, 225 k-points): 40 s on 16 vCPUs (AMD EPYC).", "Our DFT code, r²SCAN DFPT Γ-point phonons, permittivity and Born charges with their ground state (6 atoms, 225 k-points, 225-point k-mesh for the density and further k-points of its own for the field's response): 19 s on 16 vCPUs (AMD EPYC).", "pydefect, finite-size charge corrections, 13 runs: 2 to 3 s each on 4 vCPUs (AMD EPYC), summing to 28 s.", "Its runs, timed or not, include those on the perfect crystal, and the semilocal search for the defect's structures."]}}